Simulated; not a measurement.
{"formula": "RbMoO(PO4)Cl", "space_group": "P4/nmm", "property": "magnetic ordering temperature, exchange couplings and magnons", "method": {"name": "r²SCAN+U (U = 2.7 eV on Mo) fit to collinear orders' energies, with a classical Monte Carlo", "program": "The DFT code and UppASD 6.0.2", "known_error": "On oxides and fluorides with a U it was mostly too low, and came within a quarter of the measured ordering temperature for 7 of 9 in our first test but only 1 of 11 in a second, where it gave 0.1 to 2 times the measured one, and it was far too high for a ferromagnetic iodide."}, "notes": ["The couplings are from the energies of collinear orders, with the relaxed crystal held. 14 runs were made, in cells of up to 36 atoms. The k-meshes have 16 to 36 points.", "The Curie–Weiss temperature is much rougher than an ordering temperature, and can have the wrong sign where couplings compete.", "A coupling's neighbours are the number of such pairs that an atom of its first site has, on average.", "With the same couplings, quantum spins S would have mean-field and Curie–Weiss temperatures (S + 1)/S times as large as these classical ones.", "With a U the couplings and magnons may still be too strong. Classical spins order too low, which can hide that in the temperature.", "The remaining notes are on the crystal's structure and ground state.", "The gap in r²SCAN+U may be too narrow, but a U on Mo or W can also open a gap in a crystal that is really a metal.", "r²SCAN+U can choose the wrong magnetic order, or give one to a crystal that really has none.", "A U can give moments to a compound with one d electron that really has none, as it does the metal SrVO₃, and VO₂, whose ions really pair."], "caution": "Some of these results are doubtful; see the notes after them.", "structure": {"origin_choice": 2, "cell": {"a": 6.486, "c": 7.547}, "sites": [["Rb", "2a", 0.75, 0.25, 0], ["Mo", "2c", 0.25, 0.25, 0.4121], ["P", "2b", 0.75, 0.25, 0.5], ["O", "2c", 0.25, 0.25, 0.6321], ["O", "8i", 0.25, 0.5618, 0.3764], ["Cl", "2c", 0.25, 0.25, 0.0649]], "relaxed_in": "r²SCAN+U (U = 2.7 eV on Mo)", "starting_structure": "a calculated one from the Materials Project"}, "values": {"neel_temperature_K": 3.9, "mean_field_temperature_K": 9.4, "curie_weiss_temperature_K": -3.2, "model_keeps_the_order": true, "magnon_bandwidth_meV": 6.5, "fastest_magnon_speed_km_per_s": 4.5, "mean_spins_with_what_they_induce_μB": {"Mo": 1.0}, "chief_couplings": [{"pair": "Mo–Mo", "distance_Å": 4.77, "neighbours": 4, "spins": "half opposed", "J_meV": 0.4}, {"pair": "Mo–Mo", "distance_Å": 6.49, "neighbours": 4, "spins": "opposed", "J_meV": -0.61}, {"pair": "Mo–Mo", "distance_Å": 7.73, "neighbours": 4, "spins": "half opposed", "J_meV": 0.0}, {"pair": "Mo–Mo", "distance_Å": 9.17, "neighbours": 4, "spins": "parallel", "J_meV": 0.0}]}, "measured": ["The measured magnetic order is antiferromagnetic, columnar, with k = (1/2, 1/2, 1/2), at 1.5 K, by neutron diffraction, on a powder (Ishikawa et al., arXiv:1702.02660, 2017).", "The measured Néel temperature is 7.8 K, by heat capacity, on a single crystal (Ishikawa et al., arXiv:1702.02660, 2017).", "A real order can be non-collinear, or repeat over a longer distance than any of the few arrangements that are calculated."], "ground_state": {"method": "r²SCAN+U", "program": "dft", "energy_above_hull_meV_per_atom": 0, "magnetic_order": "antiferromagnetic"}, "notes_on_the_results": {"notes": ["They are fitted to E = −Σ J e·e over pairs of unit vectors, so a positive J favours parallel spins. There are 5 couplings, out to 9.2 Å, which take in those of longer bonds. Of the couplings, 1 is too small to tell from none, and taken as none. The fit misses the energies by 0.00 meV per spin, where those energies span 3.2 meV per spin.", "All of one atom's couplings add up to: Mo +2.43 meV. In such a sum each counts as positive where it favours this order. In the model, parallel spins lie 1.6 meV per spin above this order, with the structure held.", "In the model this order is stable against every small turn, so no spiral, canting or other order lies lower.", "In one direction its order has next to no stiffness, since its layers or chains are hardly coupled or since couplings cancel, and a lone layer or chain of such spins never quite orders. So the Monte Carlo's figure is only an estimate: the temperature at which the order spreads across the finite sample that was simulated, or across one of its layers. Whether and where the real crystal orders would depend on its anisotropy and on quantum fluctuations, which are left out.", "The magnons are from linear spin-wave theory without anisotropy. The lowest branch's long waves travel at up to 3.2 km/s. Another branch, with little or no gap, reaches 4.5 km/s, by the same theory in our own scripts. The second is taken as the magnons' speed."]}, "run_times": {"this_property": ["r²SCAN+U single point, 8 runs (36 atoms, spin-polarised): from 9 s (16 k-points) to 24 s (18 k-points) on 16 vCPUs (AMD EPYC), summing to 1.9 min.", "r²SCAN+U single point, 6 runs (spin-polarised): from 18 s (18 atoms, 36 k-points) to 41 s (36 atoms, 16 k-points) on 4 vCPUs (AMD EPYC), summing to 3.1 min.", "UppASD, classical Heisenberg Monte Carlo temperature scan with the model's ground state and spin waves (4 spins and 32 couplings per cell, supercells of some thousands of spins): 56 s on 16 vCPUs (AMD EPYC).", "Together these used 59 vCPU-minutes."]}}